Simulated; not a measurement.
{"formula": "Zr5In2Ge2", "space_group": "Cmce", "property": "optical response and colour of a metal", "method": {"name": "r²SCAN", "program": "dft", "known_error": "In our tests on 21 metals, its reflectance near 633 nm missed the measured one by 4 percentage points in the median, but by 19 to 28 in copper, TiN and AuAl₂, and in an earlier test by 38 in VN."}, "notes": ["The spectrum is that of independent particles, without local fields or spin–orbit coupling. The free electrons' damping isn't calculated, but taken as 0.1 eV. The transitions between bands are smeared by 0.1 eV, and their lifetimes, which would smooth peaks and dips, are left out.", "A reflectance is a flat surface's at normal incidence, and the colour is that of its mirror reflection in daylight. They and ε are means over polarisations. The film is free-standing and has that mean ε, and the sunlight is AM1.5G. The sphere is far smaller than the wavelength, and a value for a range is a mean over photon energy.", "The lowest plasmon is taken as the first energy at which ε₁ rises through zero with an ε₂ under 2, or under 5 if that zero is sharp. The strongest peak of energy loss can lie far higher. Over 8 eV ε₁ often grazes zero, so the plasmon can be many eV wide, and another zero could have counted. Its energy hasn't been tested against measurement."], "structure": {"cell": {"a": 14.421, "b": 7.339, "c": 7.292}, "sites": [["Zr", "4a", 0, 0, 0], ["Zr", "16g", 0.1234, 0.1762, 0.3254], ["In", "8d", 0.2163, 0, 0], ["Ge", "8f", 0, 0.1274, 0.6282]], "relaxed_in": "r²SCAN", "starting_structure": "a calculated one from the Alexandria database"}, "values": {"unscreened_plasma_energy_of_free_electrons_eV": 2.39, "least_unscreened_plasma_energy_over_polarisations_eV": 1.3, "polarisation_of_plasmon_and_onset": "along c", "lowest_plasmon_eV": 15.81, "interband_onset_eV": null, "reflectance_percent": {"450 nm": 47, "550 nm": 49, "633 nm": 49, "650 nm": 50}, "permittivity_at_633_nm": {"ε1": 4.2, "ε2": 19}, "interband_ε2": {"0.5 eV": 46, "0.75 eV": 36, "1 eV": 31, "1.25 eV": 23, "1.5 eV": 22, "2 eV": 18, "3 eV": 15, "5 eV": 9.7}, "colour_CIELAB": {"L*": 75, "a*": 0, "b*": 2, "C*": 2}, "sunlight_absorbed_by_an_opaque_piece_percent": 48, "daylight_through_a_10_nm_film_percent": 26, "width_of_hyperbolic_range_eV": 0.0, "absorption_of_a_small_sphere_in_water_um2_per_um3": {"400 to 700 nm": 14, "700 to 1350 nm": 5.4}, "mean_interband_ε2_from_800_to_2500_nm": 31}, "ground_state": {"method": "r²SCAN", "program": "dft", "energy_above_hull_meV_per_atom": 86, "magnetic_order": "none"}, "notes_on_the_results": {"notes": ["The free electrons' plasma energy is 2.39 eV (1.3 along a, 2.7 along b and 2.8 along c). The plasmon is given for light polarised along c, where the crystal conducts best. That polarisation's ε₁ first rises through zero at 0.77 eV, but with an ε₂ of 30 that is too damped to count as a plasmon. The lowest zero that is sharp, or has little loss, is the plasmon at 15.81 eV.", "For light polarised along c, the ε₂ of the transitions between bands is already over 1 at 0.3 eV, the lowest energy that is looked at, so no onset is given. A clear window, in which it stays under 1 just above the plasmon, is looked for only where the plasmon lies under 5 eV.", "At 633 nm, depending on the polarisation, it reflects 47% along a, 50% along b and 51% along c, a contrast of 3 points by the unrounded values.", "The absorption of a small sphere of it in water has no strong, clear peak between 0.5 and 5 eV, but rises to 46 μm² per μm³ by 5 eV. The sphere's plasmon needs ε₁ near −3.5 and a small ε₂.", "From 5.05 eV to 6.13 eV, ε₁ is negative for one polarisation and positive for another, and that is the widest of several such stretches. But to count as hyperbolic it has to be larger in size than ε₂ in both, and no such range is 0.05 eV wide. Within that stretch it comes nearest at 5.64 eV, where ε is −2.4 + 9.5i along a, 0.57 + 9.2i along b and 2.3 + 9.1i along c."]}, "run_times": {"this_property": ["r²SCAN single point with independent-particle optics (18 atoms, 144 k-points, 36-point k-mesh for the optics, 275 bands, k·p interpolation between the k-points): 57 s on 16 vCPUs (Intel Xeon)."]}}